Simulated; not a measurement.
{"formula": "AgZnGaSe3", "space_group": "Cm", "property": "second-order optical susceptibility", "method": {"name": "r²SCAN perturbation theory to third order, for the electrons at low frequency with the ions held, on the structure from r²SCAN+rVV10", "program": "The DFT code, with our own scripts for the figures over directions", "known_error": "The error of these figures isn't known, since our tests against measurement counted no such run."}, "notes": ["The response has local fields but no excitons, and keeps r²SCAN's own gap, which is about 0.6 eV on its k-mesh, though a mesh can miss the band edges.", "The remaining notes are on the crystal's structure and ground state.", "r²SCAN+rVV10 puts Cu's and Ag's filled d levels too high, so such a compound's gap is typically 0.6 to 1.1 eV too narrow, and can close."], "caution": "Some of these results are doubtful; see the notes after them.", "values": {"powder_d_pm_per_V": null, "largest_d_with_pump_and_harmonic_polarised_alike_pm_per_V": null}, "structure": {"cell": {"a": 13.524, "b": 3.984, "c": 5.9, "beta": 116.03}, "sites": [["Ag", "2a", 0, 0, 0], ["Zn", "2a", 0.3318, 0, 0.345], ["Ga", "2a", 0.6635, 0, 0.6589], ["Se", "2a", 0.1752, 0, 0.9169], ["Se", "2a", 0.4972, 0, 0.2873], ["Se", "2a", 0.8212, 0, 0.5713]], "relaxed_in": "r²SCAN+rVV10", "starting_structure": "a calculated one, made by putting other elements into a structure from the Materials Project or the Crystallography Open Database and relaxing it with the learned potential PET-OMat"}, "ground_state": {"method": "r²SCAN+rVV10", "program": "dft", "energy_above_hull_meV_per_atom": 21, "magnetic_order": "none"}, "notes_on_the_results": {"notes": ["This run failed a check, so its figures are only in these notes, as calculated, and aren't given as values. In r²SCAN+rVV10 the least direct gap is only 0.59 eV, under our limit of 0.7 eV, below which a response of third order depends strongly on the gap, and may not be converged.", "d = χ⁽²⁾/2 in pm/V, with x along a, y along b and z normal to both: d₁₁ = +71.0, d₃₃ = −37.6, d₃₁ = −31.8, d₁₃ = −30.2, d₃₂ = −15.6, d₁₂ = +5.40, and symmetry gives the rest.", "Kurtz and Perry's root mean square over orientations, as for a powder, is 46.2 pm/V. With the pump and its harmonic polarised alike, d reaches 82.0 pm/V, at θ = 77° from z and φ = 180° from x.", "The electrons' refractive index at low frequency is 2.725 for light polarised at θ = 75° from z and φ = 0° from x; 2.737 along b; 2.743 at θ = 15° from z and φ = 180° from x (x lies along a, and z is normal to a and b). Miller's ratio, the powder's d over the cube of the mean susceptibility of 6.48, is 0.170 pm/V. The run bounds its own numerical error at 0.09 pm/V in an entry of d."]}, "run_times": {"this_property": ["r²SCAN DFPT Raman tensors and χ⁽²⁾ with their ground state (6 atoms, 144 k-points, 700-point k-mesh for the density and further k-points of its own for the field's response): 14 min on 16 vCPUs (AMD EPYC)."]}}